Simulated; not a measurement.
{"formula": "CaLa2Au", "space_group": "Cmcm", "property": "Mössbauer parameters", "of": {"nucleus": "197Au"}, "method": {"name": "r²SCAN", "program": "dft", "known_error": "Those of linear gold(I) were 11 to 38% too small, and those of square-planar gold(III) up to 1.9 mm/s off, most of all where the measured one is near zero."}, "notes": ["Spin–orbit coupling is left out, which can move the gradients at and beside Au. In our tests it moved some heavy elements' by next to nothing, and Bi's in Bi₂Se₃ by over half.", "The line was fitted to shifts from −1.47 to +2.45 mm/s, so one outside that range may be further off."], "structure": {"cell": {"a": 4.969, "b": 12.409, "c": 8.515}, "sites": [["Ca", "4c", 0, 0.0486, 0.25], ["La", "8f", 0, 0.3564, 0.0397], ["Au", "4c", 0, 0.7857, 0.25]], "relaxed_in": "r²SCAN", "starting_structure": "a calculated one from the Alexandria database"}, "values": {"sites": {"Au": {"isomer_shift_mm_per_s": null, "quadrupole_splitting_mm_per_s": -1.52, "Vzz_1e21_V_per_m2": -13.6, "asymmetry": 0.58, "Vzz_axis": "along a"}}}, "ground_state": {"method": "r²SCAN", "program": "dft", "energy_above_hull_meV_per_atom": null, "magnetic_order": null}, "notes_on_the_results": {"notes": ["The parameters are for atoms at rest. Velocities are for the γ ray of 77.3 keV. The splitting has the sign of eQVzz, for the ground level's tabulated quadrupole moment Q of +547 mb (Stone, IAEA, INDC(NDS)-0833, 2021).", "At Au the isomer shift comes out as +7.20 mm/s.", "By Löwdin's projections in the DFT code, Au's d orbitals hold 9.53 electrons, and dxy + dx²−y² − (dxz + dyz)/2 − dz² is +0.01, with z along the axis of Vzz. These counts move charge from anions to cations, so they compare only between sites with like neighbours, and to about 0.03 electron. A positive imbalance makes Vzz more positive, but uneven p orbitals, which aren't counted, often outweigh it.", "The isomer shift is against a source in Pt, from the density at the nucleus by a straight line that is fitted to the measured shifts of 12 sites. It misses those by nearly a fifth of their range, so the shift isn't given as a value.", "The remaining notes are on the crystal's structure and ground state.", "We don't give the energy above the hull, which is in doubt."]}, "run_times": {"this_property": ["r²SCAN single point with electric field gradients (8 atoms, 1,470 k-points): 2.0 min on 4 vCPUs (Intel Xeon).", "r²SCAN single point with electric field gradients on a coarser k-mesh as a check (8 atoms, 750 k-points): 78 s on 4 vCPUs (Intel Xeon).", "r²SCAN single point (8 atoms, 320 k-points): 35 s on 4 vCPUs (Intel Xeon).", "Together these used 16 vCPU-minutes."]}}